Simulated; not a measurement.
{"formula": "Li2MnTiO4", "space_group": "I-4m2", "property": "electric field gradients and quadrupole couplings", "method": {"name": "r²SCAN+U (U = 1.7 eV on Mn and 1.4 eV on Ti)", "program": "dft", "known_error": "In our tests on 74 crystals, none a known magnet or with a U, 83 quadrupole couplings lay typically 10% from the measured ones, but small ones can be far off, and in four salts with nearly degenerate d orbitals Fe's Mössbauer splittings were mostly 1.6 to 3 times too large."}, "notes": ["The gradients are for atoms at rest. Vzz is the tensor's principal value of largest size. A coupling is the size of eQVzz/h, for the isotope's tabulated quadrupole moment Q (Stone, IAEA, INDC(NDS)-0833, 2021). A site's number counts its element's sites in the structure's order.", "The gradients are those of the magnetic state, whose order, uneven filling of the orbitals or slight distortion can give a site a gradient or an asymmetry that the structure's symmetry forbids. Where it makes a site's atoms differ, the largest is given. An NQR line leaves out the hyperfine field of that order, which would split it.", "The remaining notes are on the crystal's structure and ground state.", "In our tests on oxides of divalent Mn or Ni, the gap in r²SCAN with a U was mostly too narrow, by up to 1.8 eV.", "r²SCAN+U can choose the wrong magnetic order, or give one to a crystal that really has none."], "caution": "Some of these results are doubtful; see the notes after them.", "structure": {"cell": {"a": 4.048, "c": 9.369}, "sites": [["Li", "2a", 0, 0, 0], ["Li", "2c", 0, 0.5, 0.25], ["Mn", "2b", 0, 0, 0.5], ["Ti", "2d", 0, 0.5, 0.75], ["O", "4e", 0, 0, 0.2514], ["O", "4f", 0, 0.5, 0.5441]], "relaxed_in": "r²SCAN+U (U = 1.7 eV on Mn and 1.4 eV on Ti)", "starting_structure": "a calculated one from the Materials Project"}, "values": {"sites": {"Li1": {"Vzz_1e21_V_per_m2": 0.139, "asymmetry": 0.0, "isotope": "7Li", "quadrupole_coupling_size_MHz": 0.134, "highest_NQR_line_MHz": 0.067}, "Li2": {"Vzz_1e21_V_per_m2": 0.31, "asymmetry": 0.0, "isotope": "7Li", "quadrupole_coupling_size_MHz": 0.3, "highest_NQR_line_MHz": 0.15}, "Mn": {"Vzz_1e21_V_per_m2": 6.07, "asymmetry": 0.0, "Vzz_axis": "along c", "isotope": "55Mn", "quadrupole_coupling_size_MHz": 48.5, "highest_NQR_line_MHz": 14.5}, "Ti": {"Vzz_1e21_V_per_m2": -6.81, "asymmetry": 0.0, "isotope": "49Ti", "quadrupole_coupling_size_MHz": 40.7, "highest_NQR_line_MHz": 8.72}, "O1": {"Vzz_1e21_V_per_m2": 2.85, "asymmetry": 0.23, "isotope": "17O", "quadrupole_coupling_size_MHz": 1.77, "highest_NQR_line_MHz": 0.524}, "O2": {"Vzz_1e21_V_per_m2": -2.09, "asymmetry": 0.98, "isotope": "17O", "quadrupole_coupling_size_MHz": 1.3, "highest_NQR_line_MHz": 0.344}}}, "ground_state": {"method": "r²SCAN+U", "program": "dft", "energy_above_hull_meV_per_atom": 57, "magnetic_order": "antiferromagnetic"}, "notes_on_the_results": {"notes": ["By Löwdin's projections, Mn's d orbitals hold 5.29 electrons, and dxy + dx²−y² − (dxz + dyz)/2 − dz² is +0.01, with z along the axis of Vzz. These counts move charge from anions to cations, so they compare only between sites with like neighbours, and to about 0.03 electron. A positive imbalance makes Vzz more positive, but uneven p orbitals, which aren't counted, often outweigh it.", "Where the asymmetry is near 1, Vzz's sign and axis say little."]}, "run_times": {"this_property": ["r²SCAN+U single point with electric field gradients (16 atoms, 240 k-points, spin-polarised): 32 s on 16 vCPUs (Intel Xeon).", "r²SCAN+U single point (16 atoms, 240 k-points, spin-polarised): 9 s on 16 vCPUs (AMD EPYC).", "Together these used 11 vCPU-minutes."]}}